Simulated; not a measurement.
{"formula": "Sn2TeS3", "space_group": "C2/m", "property": "point defect", "of": {"defect": "S on Te's site"}, "method": {"name": "HSE06 supercell at one k-point, with the atoms held where r²SCAN+rVV10 left them after a search in PBEsol, and corrected for its size", "program": "VASP 6.6.1, with our DFT code for the band gap and the permittivities, and pydefect 0.10.1 for the correction"}, "notes": ["Charges from +2 to −2 were calculated, in a supercell of 48 atoms whose images lie 11.8 Å apart. There, at one mean-value k-point, away from Γ, VASP relaxed 17 defect structures with PBEsol, and then, with r²SCAN+rVV10, the best at each charge that the defect held. A relaxation stops, often at its first step in the second functional, once it is predicted to gain under 4 meV more in the first or 8 meV in the second, and that gain is counted. One that runs out of steps may have up to 50 meV left. The size correction (after Kumagai and Oba) uses a static permittivity of 8 to 20 by axis.", "An electron that might trap itself beside it wasn't sought. Only the nearest neighbours are listed, so longer bonds may be left out.", "The remaining notes are on the crystal's structure and ground state.", "Without spin–orbit coupling, a narrow gap in r²SCAN+rVV10 of a compound of Sb, Te, Hg or Tl can be too wide as well as too narrow."], "caution": "Some of these results are doubtful; see the notes after them.", "values": {"host_band_gap_eV": 1.06, "stable_charges": [2, 0], "further_charges_may_be_stable": true, "transition_levels": [{"charges": "+2/0", "above_valence_band_eV": 0.07, "below_conduction_band_eV": 0.98}]}, "structure": {"cell": {"a": 12.514, "b": 7.539, "c": 9.026, "beta": 133.59}, "sites": [["Sn", "4g", 0, 0.2456, 0], ["Sn", "4i", 0.2509, 0, 0.4963], ["Te", "4i", 0.4339, 0, 0.1658], ["S", "4i", 0.0287, 0, 0.8306], ["S", "8j", 0.2196, 0.2469, 0.6673]], "relaxed_in": "r²SCAN+rVV10", "starting_structure": "a calculated one from the Open Quantum Materials Database"}, "ground_state": {"method": "r²SCAN+rVV10", "program": "our DFT code", "energy_above_hull_meV_per_atom": 40, "magnetic_order": "none"}, "notes_on_the_results": {"notes": ["VASP then ran HSE06 on two of the defect's structures and on the perfect cell, with the atoms held. Those are the states that were stable in r²SCAN or might become so, and the hybrid hasn't tested any other charge. The valence-band top is the perfect cell's highest level, moved by r²SCAN's step from its k-point to the true top, and the gap of 1.1 eV is HSE06's by our DFT code. These values leave out spin–orbit coupling, which hardly changes the ground state's gap.", "As the Fermi level rises through the gap, the defect's charge goes from +2 to 0. (+2/0) lies 0.07 eV above the valence-band top and 0.98 eV below the conduction-band bottom. It takes more than one electron at once, and there the charge +1 lies at most 0.07 eV higher (which is what a free hole adds to the charge of 0), so the size of any negative U isn't known. No negative state was found to be stable in the gap.", "Counting from the valence-band top, the study from r²SCAN+rVV10's energies, in the same gap, has no level in the gap.", "At a charge of 0, it has 3 Sn at 2.59 Å, where Te had 3 Sn at 2.88 Å, and lies 0.5 Å off the site. At a charge of +2, it has 3 Sn at 2.56 Å, where Te had 3 Sn at 2.88 Å, and lies 0.5 Å off the site, and 2 S atoms have moved 1.0 Å towards the defect's site, and two S have formed a bond of 2.10 Å.", "That near the valence-band top, and at so high a charge, (+2/0) may not lie in the gap at all, given the error of the correction for the cell's size.", "The remaining notes are on the crystal's structure and ground state.", "The crystal's relaxation moved far from the starting structure.", "The crystal's relaxation began in space group P-1 with 12 atoms in the primitive cell, and ended within 0.03 Å of the higher symmetry of space group C2/m."], "on_the_method": {"known_error": "This sort of defect wasn't checked systematically, but donors' levels deeper than 0.1 eV were 0.3 eV from measured ones on average, and anion vacancies' 0.5 eV."}}, "run_times": {"this_property": ["Our DFT code, r²SCAN single point (12 atoms, 36 k-points): 10 s on 4 vCPUs (AMD EPYC).", "Our DFT code, r²SCAN single point (12 atoms, 5×5×5 k-mesh): 8 s on 16 vCPUs (AMD EPYC).", "Our DFT code, r²SCAN single point with band energies, 2 runs (12 atoms, 80 k-points): 12 s (bands at 53 k-points) and 18 s (bands at 247 k-points) on 16 vCPUs (AMD EPYC).", "Our DFT code, r²SCAN single point with band energies (12 atoms, 4×4×4 k-mesh, bands at 4 k-points): 14 s on 4 vCPUs (AMD EPYC).", "Our DFT code, HSE06 single point with band energies (12 atoms, 4×4×4 k-mesh, bands at 4 k-points): 2.6 min on 32 vCPUs (Intel Xeon).", "Our DFT code, r²SCAN DFPT Γ-point phonons, permittivity and Born charges with their ground state (12 atoms, 80 k-points, further k-points of its own for the field's response): 73 s on 16 vCPUs (AMD EPYC).", "pydefect, finite-size charge corrections, 17 runs: 2 to 3 s each on 4 vCPUs, summing to 35 s.", "Its runs, timed or not, include those on the perfect crystal, and the semilocal search for the defect's structures."]}}